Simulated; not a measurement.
{"formula": "Sr5P8", "space_group": "C2/m", "property": "point defect", "of": {"defect": "P vacancy", "site": ["P", "4i", 0.4481, 0, 0.3393]}, "method": {"name": "r²SCAN+rVV10 supercell at one k-point, searched from several starting structures in PBEsol, corrected for its size, and set against HSE06's band edges", "program": "VASP 6.6.1, with our DFT code for the band edges and the permittivity, and pydefect 0.10.1 for the correction"}, "notes": ["Charges from +3 to −1 were calculated, in a supercell of 52 atoms whose images lie 11.4 Å apart. There, at one mean-value k-point, away from Γ, VASP relaxed 21 defect structures with PBEsol, and then, with r²SCAN+rVV10, the best at each charge that the defect held. A relaxation stops, often at its first step in the second functional, once it is predicted to gain under 4 meV more in the first or 8 meV in the second, and that gain is counted. One that runs out of steps may have up to 50 meV left. The size correction (after Kumagai and Oba) uses a static permittivity of 14 to 23 by axis. Of three sites it is on the one that is lowest at a charge of +1, by 0.01 and 0.31 eV in PBEsol. Its other charges were started only there, and on another site its levels may differ.", "The remaining notes are on the crystal's structure and ground state.", "The gap in r²SCAN+rVV10 is typically 20 to 30% too narrow, by our tests."], "caution": "Some of these results are doubtful; see the notes after them.", "structure": {"cell": {"a": 7.219, "b": 12.406, "c": 7.826, "beta": 108.19}, "sites": [["Sr", "2a", 0, 0, 0], ["Sr", "4g", 0, 0.3234, 0], ["Sr", "4h", 0, 0.1651, 0.5], ["P", "4i", 0.2891, 0, 0.7391], ["P", "4i", 0.4481, 0, 0.3393], ["P", "8j", 0.2245, 0.3527, 0.7352]], "relaxed_in": "r²SCAN+rVV10", "starting_structure": "a calculated one, made by putting other elements into a structure from the Materials Project or the Crystallography Open Database and relaxing it with the learned potential PET-OMat"}, "values": {"host_band_gap_eV": 1.87, "stable_charges": null, "transition_levels": [{"charges": "+1/0", "above_valence_band_eV": null, "below_conduction_band_eV": null}, {"charges": "0/-1", "above_valence_band_eV": null, "below_conduction_band_eV": null}], "formation_energy_with_fermi_level_at_valence_band_top_eV": {"+3": 0.77, "+2": 0.32, "+1": 0.31, "0": null, "-1": 3.88}, "formation_energy_with_fermi_level_in_mid_gap_eV": null, "growth_for_these_energies": {"favours_the_defect": "most", "chemical_potentials_from_elements_at_0_K_eV": {"P": -0.29}, "in_equilibrium_with": ["solid Sr₃P₄ from the Materials Project", "solid SrP₃ from the Materials Project"]}, "unpaired_electrons": {"+1": 0, "0": 1, "-1": 0}}, "ground_state": {"method": "r²SCAN+rVV10", "program": "our DFT code", "energy_above_hull_meV_per_atom": 5, "magnetic_order": "none"}, "notes_on_the_results": {"notes": ["Aligned by the mean electrostatic potential, HSE06's valence-band top lies 0.32 eV below r²SCAN+rVV10's, and its conduction-band bottom 0.14 eV above r²SCAN+rVV10's, whose gap is 1.41 eV with the supercell's settings. Unless it is said below, a deep level stays put while those edges move, so its depth changes by that edge's shift.", "At a charge of +1, one P atom nearby moves 2.1 Å, into the empty site (so that the vacancy is then on that atom's site), and then has 3 P at 2.20 to 2.36 Å. At a charge of −1, one P atom nearby moves 1.9 Å, into the empty site (so that the vacancy is then on that atom's site), and then has 2 P at 2.23 Å. At a charge of 0 the defect has the localised electron. It is shared by two P that were already bonded, and hold 24% and 21% of its orbital. Their bond lengthens from 2.36 to 2.69 Å. The first P's 3 bonds to Sr, of 3.49 to 3.54 Å, shorten by between 0.18 and 0.22 Å.", "At a charge of +3 it or the atoms near it can rearrange, but the best such structure that was found misses being stable by 0.46 eV where it comes nearest: one P atom nearby moves 3.2 Å, into the empty site (so that the vacancy is then on that atom's site), and then has 4 P at 2.10 to 2.41 Å.", "These energies put the crystal 5 meV per atom above its competing phases of other formulas, which is within the functional's error, so it is taken as level with them, which narrows the chemical potentials' range or fixes them.", "The following capture's numbers are only for information, and aren't settled, since the energy of one of its two charges isn't. At a charge of 0 the defect can capture a hole from the valence-band top, which frees 1.71 eV. The atoms then move, by 2.7 amu^½ Å in mass-weighted distance, and give 0.48 eV to phonons, so the emission peaks at 1.24 eV. Of that relaxation, 0.11 eV is the correction for the cell's size, mostly for the ions' polarisation beyond it. The motion and its forces are only those within the cell. By the forces that set off that motion, the phonons' mean energy is 27 meV, and so the Huang–Rhys factor is 18. That makes the band 0.27 eV wide at half its height in the cold, and 0.39 eV at 300 K. The two states' parabolas cross 0.80 eV up, which is the classical barrier to capture without light. Any error in HSE06's gap passes into these energies.", "At a charge of 0 the electron is loosely trapped. In our tests such ones came out up to 1.1 eV deeper than in HSE06, so that charge's energy and levels aren't settled. That charge may be the lowest in mid-gap, so the energy there isn't settled.", "These numbers aren't settled, and are only for information. The charges that came out stable are +1, 0 and −1. With the Fermi level at the valence-band top, the formation energy came out at 2.03 eV at a charge of 0. A localised carrier's energy is from an orbital of the distorted cell without it, and moves with its band edge from r²SCAN to HSE06. Counted from the valence-band top, the runs put the level (+1/0) at 1.71 eV and the level (0/−1) at 1.85 eV. In mid-gap the formation energy came out at 1.25 eV.", "At a charge of +1 and −1 the vacancy has moved from the site that is named to a neighbouring one, which may be of another kind. Only the nearest neighbours are listed, so longer bonds may be left out."], "on_the_method": {"known_error": "This sort of defect wasn't checked systematically, but donors' levels deeper than 0.1 eV were 0.4 eV from measured ones on average, and anion vacancies' 0.6 eV; formation energies were 0.5 eV off for Schottky and Frenkel pairs, nearly all in halides, and a like calculation of neutral oxygen vacancies was 0.8 eV off."}}, "run_times": {"this_property": ["Our DFT code, r²SCAN single point, 2 runs (13 atoms): 5 s (30 k-points) and 23 s (120 k-points) on 4 vCPUs (AMD EPYC).", "Our DFT code, r²SCAN single point with band energies, 2 runs (13 atoms, 30 k-points): 6 s (bands at 46 k-points) and 10 s (bands at 78 k-points) on 16 vCPUs (AMD EPYC).", "Our DFT code, r²SCAN single point with band energies, 2 runs (13 atoms, 30 k-points): 13 s (bands at 10 k-points) and 14 s (bands at 30 k-points) on 4 vCPUs (AMD EPYC).", "Our DFT code, HSE06 single point with band energies (13 atoms, 48 k-points, bands at 6 k-points): 2.8 min on 16 vCPUs (AMD EPYC).", "Our DFT code, r²SCAN single point with band energies (13 atoms, 63 k-points, bands at 4 k-points): 12 s on 4 vCPUs (Intel Xeon).", "Our DFT code, r²SCAN DFPT Γ-point phonons, permittivity and Born charges with their ground state (13 atoms, 84 k-points, further k-points of its own for the field's response): 74 s on 16 vCPUs (AMD EPYC).", "pydefect, finite-size charge corrections, 27 runs: 2 to 3 s each on 4 vCPUs, summing to 55 s.", "Its runs, timed or not, include those on the perfect crystal, and any on an element, but not those behind its hull of competing phases."]}}